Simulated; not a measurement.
{"formula": "RhF3", "space_group": "Pnma", "property": "relaxed structure and formation energy", "method": {"name": "r²SCAN", "program": "dft", "known_error": "On oxides and halides in our tests, it missed measured formation enthalpies by 0.07 eV per atom and volumes by 1% on average. Its competing phases and elements may have used any of our builds. Put on one zero, their energies agreed within 0.13 meV per atom in nine of ten, but about one magnetic run in fifty ended in another state."}, "notes": ["A learned potential took the relaxation's first steps, and DFT finished it. No distortion of lower symmetry was looked for, except any that an order of spins or orbitals brings, so the crystal may be unstable against one.", "The hull is built from a list of measured and predicted phases of these elements, in the same method. Most of those were relaxed by a learned potential and then loosely by DFT, which in a few left the potential's cell as it was.", "In our tests the cohesive energies of 22 transition metals missed by 0.4 eV per atom on average, and a compound carries its elements' errors in proportion.", "A label such as F1 counts that element's sites, in the structure's order.", "The formation energy is relative to fcc Rh and F₂ molecules.", "In our tests on compounds of Rh, Ir, Pd, Pt or Au with oxygen or a halogen, the gap in r²SCAN was typically 30 to 50% narrower than HSE06's, which may itself be too wide."], "structure": {"cell": {"a": 5.337, "b": 7.332, "c": 4.942}, "sites": [["Rh", "4a", 0, 0, 0], ["F", "4c", 0.0468, 0.25, 0.1474], ["F", "8d", 0.1768, 0.0715, 0.6645]], "relaxed_in": "r²SCAN", "before_relaxation": {"source": "a calculated one from the Alexandria database", "space_group": "Pnma", "cell": {"a": 5.435, "b": 7.478, "c": 5.071}, "sites": [["Rh", "4a", 0, 0, 0], ["F", "4c", 0.0423, 0.25, 0.1434], ["F", "8d", 0.1788, 0.0698, 0.6681]]}}, "values": {"formation_energy_eV_per_atom": -1.795, "energy_above_hull_meV_per_atom": 16, "cohesive_energy_eV_per_atom": 3.81, "band_gap_eV": 1.23, "gap_is_direct": false, "least_direct_gap_eV": 1.32, "density_g_per_cm3": 5.49, "volume_Å3_per_atom": 12.09, "magnetic_order": "none", "dimensions_of_bonding": 3, "is_polar": false, "nearest_neighbours_Å": {"Rh–F": 1.98}, "neighbours": {"Rh": "6 F (4 at 1.98 and 2 at 1.99 Å) [RhF₆ octahedron]", "F1": "2 Rh at 1.99 Å (134° apart)", "F2": "2 Rh at 1.98 Å (134° apart)"}, "shortest_distances_of_other_pairs_Å": {"Rh–Rh": 3.64}, "lowest_mixture_of_other_formulas": [{"formula": "RhF4", "space_group": "Fdd2", "share_of_atoms": 0.938, "formation_energy_eV_per_atom": -1.646, "structure_is_by_analogy": true}, {"formula": "Rh", "share_of_atoms": 0.062}], "energy_above_that_mixture_meV_per_atom": -252}, "measured": ["Measured on RhF3 (R-3c): formation enthalpy -143.6 kcal/mol (298 K).", "Measured on RhF3 (R-3c): volume 11.64 Å³/atom (diffraction)."], "notes_on_the_results": {"notes": ["Through its 6 F, Rh shares corners with 6 Rh (Rh–F–Rh 134°).", "The crystal lies 16 meV per atom above another structure of this formula, a measured one (COD 2310599) in space group R-3c. That structure has a formation energy of −1.811 eV per atom and 11.7 Å³ per atom, and is listed with 8 atoms in its primitive cell. On its own mesh of k-points, that structure's gap is 1.4 eV in r²SCAN.", "No moments survive from a start with parallel spins.", "The band gap is indirect, from Γ to the zone-boundary point k = (0.5, 0, 0.5). The least direct gap lies at Γ. Here k is in the reciprocal axes of the conventional cell."]}, "run_times": {"relaxation_and_ground_state": ["The learned potential PET-MAD, first guess at the structure, which DFT may not use (16 atoms): 12 s on 4 vCPUs (AMD EPYC).", "r²SCAN single point, 2 runs (16 atoms): 14 s (75 k-points, spin-polarised) and 24 s (200 k-points) on 4 vCPUs (AMD EPYC).", "r²SCAN relaxation (16 atoms, 75 k-points, 5 steps): 8 s on 16 vCPUs (AMD EPYC).", "r²SCAN single point with band energies (16 atoms, 72 k-points, bands at 91 k-points): 11 s on 16 vCPUs (AMD EPYC).", "r²SCAN single point with band energies, 2 runs (16 atoms, 72 k-points): 10 s (bands at 10 k-points) and 21 s (bands at 38 k-points) on 4 vCPUs (AMD EPYC).", "Together these used 10 vCPU-minutes."]}}